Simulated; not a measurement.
{"formula": "NbSiSb", "space_group": "P4/nmm", "property": "Bader charges", "method": {"name": "r²SCAN, with Bader's analysis of the density", "program": "our DFT code", "known_error": "In our tests on over 100 crystals, our DFT code's and VASP's mean charges of an element differed by 0.01 e in the median, and by about 0.3 e at most, in perchlorates, where our DFT code's match a calculation with all the electrons."}, "notes": ["A Bader charge is not an oxidation state: in a salt it's usually smaller, and in an alloy it also counts how the atoms share the space.", "Our own script averages the atoms' charges, and gives any maximum of the density on a bond between two like atoms of a non-metal or metalloid to those atoms.", "Electrons between the atoms, as in an electride, count as an atom's unless the density has a maximum there.", "The values leave out spin–orbit coupling."], "values": {"mean_charges_e": {"Nb": 0.91, "Si": -0.41, "Sb": -0.5}, "mean_basin_volumes_Å3": {"Nb": 14.8, "Si": 16.5, "Sb": 23.6}}, "structure": {"origin_choice": 2, "cell": {"a": 3.655, "c": 8.214}, "sites": [["Nb", "2c", 0.25, 0.25, 0.2391], ["Si", "2a", 0.75, 0.25, 0], ["Sb", "2c", 0.25, 0.25, 0.6164]], "relaxed_in": "r²SCAN", "starting_structure": "a calculated one from the Materials Cloud three-dimensional crystals database, as copied in the data set Massive Atomic Diversity"}, "ground_state": {"method": "r²SCAN", "program": "our DFT code", "energy_above_hull_meV_per_atom": 0, "magnetic_order": "none"}, "run_times": {"this_property": ["Our DFT code, r²SCAN single point with Bader charges (6 atoms, 768 k-points): 7 s on 4 vCPUs (AMD EPYC)."]}}